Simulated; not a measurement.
{"formula": "SrYCr2O8", "space_group": "F222", "property": "relaxed structure and formation energy", "method": {"name": "r²SCAN+U (U = 1 eV on Cr)", "program": "dft", "known_error": "On oxides and halides with a U in our tests, it missed measured formation enthalpies by 0.03 eV per atom and volumes by 1% on average. Its competing phases and elements may have used any of our builds. Put on one zero, their energies agreed within 0.13 meV per atom in nine of ten, but about one magnetic run in fifty ended in another state."}, "notes": ["A learned potential took the relaxation's first steps, and DFT finished it. No distortion of lower symmetry was looked for, except any that an order of spins or orbitals brings, so the crystal may be unstable against one.", "The hull is built from a list of measured and predicted phases of these elements, in the same method. Most of those were relaxed by a learned potential and then loosely by DFT, which in a few left the potential's cell as it was.", "The energies of the metals with a U, and of O₂, F₂ and Cl₂, each have a shift that is fitted to measured formation enthalpies.", "A label such as Cr1 counts that element's sites, in the structure's order.", "The formation energy is relative to fcc Sr (ferromagnetic in r²SCAN, unlike the real metal; the moments lower that metal by about 8 meV per Sr atom), hcp Y (ferromagnetic in r²SCAN, unlike the real metal; the moments lower that metal by about 40 meV per Y atom), Cr's fitted energy and O₂'s fitted energy.", "Our list of phases has no other structure of this formula, so none was compared.", "r²SCAN+U can choose the wrong magnetic order, or give one to a crystal that really has none.", "With a U, an order of the d orbitals can distort a crystal far more than it really does."], "caution": "Some of these results are doubtful; see the notes after them.", "values": {"formation_energy_eV_per_atom": -2.582, "energy_above_hull_meV_per_atom": 54, "band_gap_eV": 0.11, "gap_is_direct": false, "least_direct_gap_eV": 0.34, "density_g_per_cm3": 4.04, "volume_Å3_per_atom": 14.01, "magnetic_order": "ferromagnetic", "kind_of_order_is_decided_in_this_method": false, "net_moment_μB_per_formula_unit": 1.0, "dimensions_of_bonding": 3, "is_polar": false, "nearest_neighbours_Å": {"Cr–O": 1.64, "Y–O": 2.34, "Sr–O": 2.44}, "neighbours": {"Sr": "8 O (4 at 2.44 and 4 at 2.57 Å) [distorted SrO₈ triangular dodecahedron]", "Y": "8 O (4 at 2.34 and 4 at 2.48 Å) [distorted YO₈ triangular dodecahedron]", "Cr1": "4 O at 1.70 Å [CrO₄ tetrahedron]", "Cr2": "4 O at 1.64 Å [CrO₄ tetrahedron, angles 101 to 114°]", "O1": "1 Cr at 1.64 Å, 1 Sr at 2.44 Å and 1 Y at 2.48 Å", "O2": "1 Cr at 1.70 Å, 1 Y at 2.34 Å and 1 Sr at 2.57 Å"}, "shortest_distances_of_other_pairs_Å": {"Sr–Cr": 3.18, "Y–Cr": 3.18, "Sr–Y": 3.97, "Cr–Cr": 3.97}, "lowest_mixture_of_other_formulas": [{"formula": "SrCrO4", "space_group": "P2_1/c", "share_of_atoms": 0.5, "formation_energy_eV_per_atom": -2.479, "structure_is_from": "the Materials Project"}, {"formula": "YCrO4", "space_group": "I4_1/amd", "share_of_atoms": 0.5, "formation_energy_eV_per_atom": -2.792, "structure_is_from": "the Materials Project"}], "energy_above_that_mixture_meV_per_atom": 54}, "structure": {"cell": {"a": 6.352, "b": 10.223, "c": 10.354}, "sites": [["Sr", "4a", 0, 0, 0], ["Y", "4c", 0.25, 0.25, 0.25], ["Cr", "4b", 0, 0, 0.5], ["Cr", "4d", 0.25, 0.25, 0.75], ["O", "16k", 0.0855, 0.1632, 0.8364], ["O", "16k", 0.158, 0.0928, 0.404]], "relaxed_in": "r²SCAN+U (U = 1 eV on Cr)", "before_relaxation": {"source": "a calculated one from the Alexandria database", "space_group": "I-4m2", "cell": {"a": 7.378, "c": 6.423}, "sites": [["Sr", "2a", 0, 0, 0], ["Y", "2c", 0, 0.5, 0.25], ["Cr", "2b", 0, 0, 0.5], ["Cr", "2d", 0, 0.5, 0.75], ["O", "8i", 0.1909, 0, 0.6583], ["O", "8i", 0.3264, 0, 0.0856]]}}, "notes_on_the_results": {"notes": ["The crystal's structure is within 0.1 Å of space group I-4m2.", "The crystal's relaxation began in space group I-4m2 with 12 atoms in the primitive cell, and didn't keep that symmetry.", "Through its 8 O, Sr shares edges with 4 Y and 2 Cr, and corners with 4 Cr. Through its 8 O, Y shares edges with 4 Sr and 2 Cr, and corners with 4 Cr. Through its 4 O, Cr1 shares edges with 2 Sr, and corners with 4 Y. Through its 4 O, Cr2 shares edges with 2 Y, and corners with 4 Sr.", "The magnetic order is undecided, since the lowest states are too close to rank with confidence.", "Occupations of the d shells' natural orbitals, out of 1 for each spin, with U = 1 eV on Cr: Cr1, majority 0.93, 0.44, 0.42 × 2, 0.38 and minority 0.38 × 2, 0.36, 0.34, 0.28; Cr2, majority 0.48, 0.45 × 2, 0.42, 0.41 and minority 0.44 × 2, 0.42 × 2, 0.39.", "The electrons with a U may settle in several states, and this is the lowest that a search found in this cell. The orbitals with a U have less symmetry than the starting structure, and the atoms were free to follow.", "The band gap is indirect, from a point near k = (0.33, 0, 1) to Γ. Both edges of the gap belong to the majority spin. The least direct gap within one spin lies at a point near k = (0, 0, 0.67). Here k is in the reciprocal axes of the conventional cell.", "In our tests on oxides of tetravalent or pentavalent Cr, so narrow a gap in r²SCAN with a U was typically a quarter of HSE06's. So it may be several times too narrow, though the only one that we could set against measurement was too wide."]}, "run_times": {"relaxation_and_ground_state": ["The learned potential PET-OMat, first guess at the structure, which DFT may not use (12 atoms): 12 s on 4 vCPUs (AMD EPYC).", "r²SCAN+U single point, 19 runs (12 atoms): from 10 s (5×5×5 k-mesh, light settings) to 44 s (6×6×6 k-mesh, spin-polarised) on 4 vCPUs (AMD EPYC), summing to 7.7 min.", "r²SCAN+U single point, 11 runs (spin-polarised): from 23 s (24 atoms, 54 k-points, light settings) to 50 s (24 atoms, 108 k-points, light settings) on 16 vCPUs (AMD EPYC), summing to 5.7 min.", "r²SCAN+U search for the lowest filling of the orbitals, 3 runs (12 atoms, 3×3×3 k-mesh, spin-polarised, light settings): 16 s to 2.0 min each on 4 vCPUs (AMD EPYC), summing to 4.0 min.", "r²SCAN+U relaxation, 9 runs: from 13 s (12 atoms, 5×5×5 k-mesh, 7 steps) to 1.8 min (48 atoms, 75 k-points, spin-polarised, 3 steps) on 16 vCPUs (AMD EPYC), summing to 5.4 min.", "r²SCAN+U single point with band energies, 2 runs (12 atoms, 6×6×6 k-mesh, spin-polarised): 15 s (bands at 22 k-points) and 22 s (bands at 150 k-points) on 16 vCPUs (AMD EPYC).", "Together these used 3.9 vCPU-hours."]}}